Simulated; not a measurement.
{"formula": "Rb3PuBr6", "space_group": "P2_1/c", "property": "effective masses", "method": {"name": "r²SCAN+rVV10 without spin–orbit coupling or phonons, as the bare bands' conductivity masses, averaged over each edge's carriers at 300 K", "program": "The DFT code and BoltzTraP2 26.3.1", "known_error": "Our tests don't cover masses that fail their checks, or that are from a gap under 0.1 eV."}, "notes": ["Values are capped at 50 mₑ. A heavier mass is only rough, and the interpolation's noise can make it far too light.", "In reality an actinide's 5f bands are much changed by spin–orbit coupling and by correlation, which are left out, so the figures for any edge that is made of them are only a rough guide.", "The remaining notes are on the crystal's structure and ground state.", "A partly filled 5f shell has several states in r²SCAN, and a calculation can end in one that is up to 0.1 eV per atom above the lowest, with another gap and another ranking of the magnetic orders.", "r²SCAN puts the filled 5f levels of plutonium too high and the empty ones too low, so the real gap may be much wider than r²SCAN's, as it was by 1.5 to 2 eV in our tests of three dioxides.", "With spin–orbit coupling a gap in r²SCAN+rVV10 is usually too narrow, so it needn't be nearer the real one than the gap without.", "r²SCAN+rVV10 can choose the wrong magnetic order, or give one to a crystal that really has none."], "caution": "Some of these results are doubtful; see the notes after them.", "structure": {"cell": {"a": 7.82, "b": 8.738, "c": 13.416, "beta": 122.45}, "sites": [["Rb", "2a", 0, 0, 0], ["Rb", "4e", 0.2056, 0.0905, 0.7451], ["Pu", "2d", 0.5, 0, 0.5], ["Br", "4e", 0.1456, 0.1676, 0.4473], ["Br", "4e", 0.271, 0.7169, 0.425], ["Br", "4e", 0.4075, 0.0589, 0.2666]], "relaxed_in": "r²SCAN+rVV10", "starting_structure": "a calculated one from the Alexandria database"}, "values": {"electron_mass_mₑ": null, "hole_mass_mₑ": null}, "ground_state": {"method": "r²SCAN+rVV10", "program": "dft", "energy_above_hull_meV_per_atom": 32, "magnetic_order": "ferromagnetic", "kind_of_order_is_decided_in_this_method": false}, "notes_on_the_results": {"notes": ["Carrier masses, by BoltzTraP2 on the DFT code's bands in r²SCAN+rVV10 without spin–orbit coupling, whose gap is 1.13 eV. They are averaged over the carriers in all of a band edge's valleys at 300 K, with one relaxation time. Below, k is in the reciprocal axes of the conventional cell. The figures in these notes are only a guide, and aren't given as values.", "Electrons, whose edge lies at the zone-boundary point k = (0.5, 0, 0): 120 mₑ at 14° from the normal to the ab plane, 150 at 14° from a and 200 along b, with a harmonic mean of 150. Their density-of-states mass, that of one band with both spins which would hold as many carriers as all their valleys do, is 21.5 mₑ. Two bands of one spin meet at the edge, to within 5 meV. The other spin's edge lies about 1.67 eV higher.", "Holes, whose edge lies at Γ: over 66000 mₑ in all directions. Their band comes within 0.02 eV of that edge at the zone-boundary point k = (0.5, 0, 0), where the gap counts as direct. Their density-of-states mass, that of one band with both spins which would hold as many carriers as all their valleys do, is 21.6 mₑ. Two bands of one spin meet at the edge, to within 5 meV. The other spin's edge lies about 1.89 eV lower.", "The interpolation failed our checks on a uniform k-mesh of 72 points, so these masses are from one of 4,160, with any finer points near the band edges.", "These masses aren't settled, since they fail our usual checks: the holes' interpolated slopes are too far from the calculated ones.", "The remaining notes are on the crystal's structure and ground state.", "The ground state's moments on plutonium are the spins alone, without the orbital moments that spin–orbit coupling brings. The real moments on plutonium, and their order, may be quite different, or they may vanish.", "The magnetic order is undecided, since the lowest states are too close to rank with confidence."]}, "run_times": {"this_property": ["r²SCAN+rVV10 single point with band energies, 41 runs (20 atoms, 64 k-points, spin-polarised): from 1.8 min (bands at 40 k-points) to 15 min (bands at 255 k-points) on 16 vCPUs, summing to 4.2 h.", "BoltzTraP2, band interpolation and Boltzmann transport, 3 runs (20 atoms, 10 bands): from 3 s (25 irreducible k-points) to 4 s (368 irreducible k-points) on 4 vCPUs (AMD EPYC), summing to 10 s.", "BoltzTraP2, band interpolation and Boltzmann transport, 2 runs (20 atoms, 10 bands): 47 s (1,572 irreducible k-points) and 7.6 min (6,176 irreducible k-points) on 32 vCPUs.", "Together these used 72 vCPU-hours."]}}